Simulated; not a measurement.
{"formula": "BaNi(SeO3)2", "space_group": "C2/c", "property": "magnetic ground state among collinear orders", "method": {"name": "r²SCAN+U (U = 2.4 eV on Ni)", "program": "dft", "known_error": "On oxides and halides with a U in our tests, it told rightly whether a magnet has a net moment or is an antiferromagnet in 158 of 184, missed measured ordered moments by 0.3 μB on average, and gave an order to 10 of 11 that really have none. Its competing phases and elements may have used any of our builds. Put on one zero, their energies agreed within 0.13 meV per atom in nine of ten, but about one magnetic run in fifty ended in another state."}, "notes": ["The moments are spins alone, and a site's is that within a sphere whose radius is about 0.4 of its atom's shortest bond.", "A label such as O1 counts that element's sites, in the structure's order.", "In our tests on oxides of divalent Mn or Ni, the gap in r²SCAN with a U was mostly too narrow, by up to 1.8 eV."], "caution": "Some of these results are doubtful; see the notes after them.", "structure": {"cell": {"a": 7.824, "b": 5.202, "c": 15.921, "beta": 97.52}, "sites": [["Ba", "4e", 0, 0.0185, 0.25], ["Ni", "4a", 0, 0, 0], ["Se", "8f", 0.1619, 0.4965, 0.4104], ["O", "8f", 0.0676, 0.209, 0.906], ["O", "8f", 0.0062, 0.2949, 0.0811], ["O", "8f", 0.189, 0.4592, 0.3084]], "relaxed_in": "r²SCAN+U (U = 2.4 eV on Ni)", "starting_structure": "a calculated one from the Open Quantum Materials Database"}, "values": {"magnetic_order": "ferromagnetic", "kind_of_order_is_decided_in_this_method": false, "net_moment_μB_per_formula_unit": 2.0, "magnetisation_T": 0.15, "site_moments_μB": {"Ni": 1.65, "O1": 0.04, "O2": 0.05}, "list_of_orders": [{"order": "spins opposed in half of the Ni–Ni pairs at 4.70 Å and half at 7.96 Å", "energy_meV_per_magnetic_atom": -0.6}, {"order": "spins opposed in none of the Ni–Ni pairs at 4.70 Å and all at 7.96 Å", "energy_meV_per_magnetic_atom": -0.1}, {"order": "spins opposed in half of the Ni–Ni pairs at 4.70 Å and none at 7.96 Å", "energy_meV_per_magnetic_atom": 0.0}, {"order": "spins opposed in none of the Ni–Ni pairs at 4.70 Å and half at 7.96 Å", "energy_meV_per_magnetic_atom": 0.0}, {"order": "parallel spins", "energy_meV_per_magnetic_atom": 0}, {"order": "spins opposed in all of the Ni–Ni pairs at 4.70 Å and all at 7.96 Å", "energy_meV_per_magnetic_atom": 3.5}]}, "ground_state": {"method": "r²SCAN+U", "program": "dft", "energy_above_hull_meV_per_atom": 68}, "notes_on_the_results": {"notes": ["By their coarse meshes of k-points, the list's energies can be several meV off.", "The crystal lies 68 meV per atom above another structure of this formula, one built by analogy with a form of BaCoSe₂O₆, in space group Pnma.", "The magnetic order is undecided, since the lowest states are too close to rank with confidence. One of them has opposed spins and no net moment, and the values are for another.", "No state is clearly lower than this one, of those found from 12 collinear starts. The list's distances and energies, per Ni, are from rougher runs with fewer k-points, on the structure relaxed from parallel spins. With the full k-points, and relaxed only where that promised a gain, the best other state lies 0.6 meV per Ni lower. That is so slight that parallel spins are shown by convention. In the rougher runs, an opposed order at +0.6 meV per Ni has a gap in r²SCAN+U that is 0.33 eV wider than parallel spins'. The list leaves out further states, from 0.0 up.", "The electrons with a U may settle in several states, and this is the lowest that a search found in this cell."]}}